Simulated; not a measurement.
{"formula": "Sr4(CN2)N2", "space_group": "Pnma", "property": "infrared spectrum", "method": {"name": "r²SCAN, from the harmonic vibrations at Γ and the Born charges", "program": "dft", "known_error": "In our tests of r²SCAN on 200 measured infrared and Raman lines of 41 crystals, half of the frequencies were within 1.6% and nine in ten within 7%, soft ones worst, but no intensity was compared with a measurement."}, "notes": ["By symmetry, the optical modes are 18Ag + 9B1g + 18B2g + 9B3g, seen in Raman spectra alone; 17B1u + 8B2u + 17B3u, seen in infrared spectra alone; and 9Au, seen in neither.", "Only a few kinds of bond are examined in naming a mode's motion, so it may also stretch others.", "The lines are at their harmonic, transverse frequencies. Stability away from Γ wasn't calculated. Intensities are areas, averaged over directions and for a mole of the formula as it's written. A relative one has the largest as 100, and is null where symmetry forbids the line. Brackets give the direction of the field that is absorbed. Only the main shares of the kinetic energy are given.", "The remaining notes are on the crystal's structure and ground state.", "The gap in r²SCAN is typically 20 to 30% too narrow, by our tests."], "structure": {"cell": {"a": 12.27, "b": 3.815, "c": 14.417}, "sites": [["Sr", "4c", 0.0946, 0.25, 0.185], ["Sr", "4c", 0.1591, 0.25, 0.7607], ["Sr", "4c", 0.3752, 0.25, 0.4674], ["Sr", "4c", 0.3866, 0.25, 0.9028], ["C", "4c", 0.3515, 0.25, 0.097], ["N", "4c", 0.013, 0.25, 0.8795], ["N", "4c", 0.2204, 0.25, 0.3302], ["N", "4c", 0.2598, 0.25, 0.0622], ["N", "4c", 0.4448, 0.25, 0.1298]], "relaxed_in": "r²SCAN", "starting_structure": "a measured one from the Crystallography Open Database"}, "values": {"infrared_active_lines": 42, "strongest_line_cm-1": 2026, "its_intensity_km_per_mol": 2176, "total_intensity_km_per_mol": 8175, "highest_polar_longitudinal_frequency_cm-1": 2059, "lines": [{"frequency_cm-1": 33, "symmetry": "Ag", "relative_intensity": null, "raman_active": true, "kinetic_energy": "Sr 90%"}, {"frequency_cm-1": 36, "symmetry": "B1u (∥ c)", "relative_intensity": 2, "raman_active": false, "kinetic_energy": "Sr 71%, N 23%"}, {"frequency_cm-1": 44, "symmetry": "Au", "relative_intensity": null, "raman_active": false, "kinetic_energy": "Sr 82%, N 18%"}, {"frequency_cm-1": 46, "symmetry": "B1g", "relative_intensity": null, "raman_active": true, "kinetic_energy": "Sr 80%, N 19%"}, {"frequency_cm-1": 51, "symmetry": "B2g", "relative_intensity": null, "raman_active": true, "kinetic_energy": "Sr 81%, N 16%"}, {"frequency_cm-1": 61, "symmetry": "B3u (∥ a)", "relative_intensity": 0, "raman_active": false, "kinetic_energy": "Sr 86%"}, {"frequency_cm-1": 62, "symmetry": "B3g", "relative_intensity": null, "raman_active": true, "kinetic_energy": "Sr 89%"}, {"frequency_cm-1": 64, "symmetry": "Ag", "relative_intensity": null, "raman_active": true, "kinetic_energy": "Sr 81%, N 15%"}, {"frequency_cm-1": 72, "symmetry": "Au", "relative_intensity": null, "raman_active": false, "kinetic_energy": "Sr 91%"}, {"frequency_cm-1": 81, "symmetry": "B3u (∥ a)", "relative_intensity": 0, "raman_active": false, "kinetic_energy": "Sr 86%"}, {"frequency_cm-1": 82, "symmetry": "B3g", "relative_intensity": null, "raman_active": true, "kinetic_energy": "Sr 80%, N 19%"}, {"frequency_cm-1": 84, "symmetry": "B2u (∥ b)", "relative_intensity": 0, "raman_active": false, "kinetic_energy": "Sr 95%"}, {"frequency_cm-1": 89, "symmetry": "B1g", "relative_intensity": null, "raman_active": true, "kinetic_energy": "Sr 86%"}, {"frequency_cm-1": 91, "symmetry": "B1u (∥ c)", "relative_intensity": 0, "raman_active": false, "kinetic_energy": "Sr 83%, N 16%"}, {"frequency_cm-1": 92, "symmetry": "Ag", "relative_intensity": null, "raman_active": true, "kinetic_energy": "Sr 93%"}, {"frequency_cm-1": 92, "symmetry": "B1u (∥ c)", "relative_intensity": 0, "raman_active": false, "kinetic_energy": "Sr 93%"}, {"frequency_cm-1": 95, "symmetry": "B2g", "relative_intensity": null, "raman_active": true, "kinetic_energy": "Sr 85%"}, {"frequency_cm-1": 96, "symmetry": "Au", "relative_intensity": null, "raman_active": false, "kinetic_energy": "Sr 60%, N 37%"}, {"frequency_cm-1": 98, "symmetry": "B2u (∥ b)", "relative_intensity": 0, "raman_active": false, "kinetic_energy": "Sr 54%, N 46%"}, {"frequency_cm-1": 99, "symmetry": "B3u (∥ a)", "relative_intensity": 3, "raman_active": false, "kinetic_energy": "Sr 52%, N 37%"}, {"frequency_cm-1": 99, "symmetry": "B2g", "relative_intensity": null, "raman_active": true, "kinetic_energy": "Sr 94%"}, {"frequency_cm-1": 99, "symmetry": "B1g", "relative_intensity": null, "raman_active": true, "kinetic_energy": "Sr 97%"}, {"frequency_cm-1": 99, "symmetry": "Au", "relative_intensity": null, "raman_active": false, "kinetic_energy": "Sr 76%, N 21%"}, {"frequency_cm-1": 101, "symmetry": "B3g", "relative_intensity": null, "raman_active": true, "kinetic_energy": "Sr 84%, N 16%"}, {"frequency_cm-1": 103, "symmetry": "B2u (∥ b)", "relative_intensity": 3, "raman_active": false, "kinetic_energy": "Sr 65%, N 33%"}, {"frequency_cm-1": 108, "symmetry": "Ag", "relative_intensity": null, "raman_active": true, "kinetic_energy": "Sr 78%, N 18%"}, {"frequency_cm-1": 109, "symmetry": "B1g", "relative_intensity": null, "raman_active": true, "kinetic_energy": "N 83%, Sr 15%", "motion": "turns CN₂ groups"}, {"frequency_cm-1": 109, "symmetry": "B3u (∥ a)", "relative_intensity": 0, "raman_active": false, "kinetic_energy": "Sr 92%"}, {"frequency_cm-1": 112, "symmetry": "B3g", "relative_intensity": null, "raman_active": true, "kinetic_energy": "N 74%, Sr 23%", "motion": "turns CN₂ groups"}, {"frequency_cm-1": 113, "symmetry": "B3g", "relative_intensity": null, "raman_active": true, "kinetic_energy": "Sr 95%"}, {"frequency_cm-1": 114, "symmetry": "B1g", "relative_intensity": null, "raman_active": true, "kinetic_energy": "Sr 76%, N 19%"}, {"frequency_cm-1": 116, "symmetry": "B2u (∥ b)", "relative_intensity": 0, "raman_active": false, "kinetic_energy": "Sr 70%, N 30%"}, {"frequency_cm-1": 117, "symmetry": "B2g", "relative_intensity": null, "raman_active": true, "kinetic_energy": "Sr 96%"}, {"frequency_cm-1": 121, "symmetry": "B1u (∥ c)", "relative_intensity": 3, "raman_active": false, "kinetic_energy": "Sr 72%, N 24%"}, {"frequency_cm-1": 121, "symmetry": "Au", "relative_intensity": null, "raman_active": false, "kinetic_energy": "Sr 52%, N 48%"}, {"frequency_cm-1": 122, "symmetry": "B2g", "relative_intensity": null, "raman_active": true, "kinetic_energy": "Sr 90%"}, {"frequency_cm-1": 127, "symmetry": "B3g", "relative_intensity": null, "raman_active": true, "kinetic_energy": "N 65%, C 23%", "motion": "shifts CN₂ groups"}, {"frequency_cm-1": 129, "symmetry": "Au", "relative_intensity": null, "raman_active": false, "kinetic_energy": "N 55%, Sr 22%, C 22%", "motion": "shifts CN₂ groups"}, {"frequency_cm-1": 129, "symmetry": "B2u (∥ b)", "relative_intensity": 9, "raman_active": false, "kinetic_energy": "N 60%, C 24%, Sr 16%", "motion": "shifts CN₂ groups"}, {"frequency_cm-1": 129, "symmetry": "B3u (∥ a)", "relative_intensity": 2, "raman_active": false, "kinetic_energy": "Sr 92%"}, {"frequency_cm-1": 130, "symmetry": "B1g", "relative_intensity": null, "raman_active": true, "kinetic_energy": "N 51%, Sr 30%, C 19%", "motion": "shifts CN₂ groups"}, {"frequency_cm-1": 136, "symmetry": "Ag", "relative_intensity": null, "raman_active": true, "kinetic_energy": "N 45%, Sr 39%, C 16%", "motion": "shifts CN₂ groups"}, {"frequency_cm-1": 140, "symmetry": "B2g", "relative_intensity": null, "raman_active": true, "kinetic_energy": "Sr 52%, N 37%"}, {"frequency_cm-1": 142, "symmetry": "Ag", "relative_intensity": null, "raman_active": true, "kinetic_energy": "Sr 93%"}, {"frequency_cm-1": 146, "symmetry": "B1u (∥ c)", "relative_intensity": 0, "raman_active": false, "kinetic_energy": "Sr 82%, N 16%"}, {"frequency_cm-1": 148, "symmetry": "B1u (∥ c)", "relative_intensity": 4, "raman_active": false, "kinetic_energy": "Sr 61%, N 28%"}, {"frequency_cm-1": 151, "symmetry": "Ag", "relative_intensity": null, "raman_active": true, "kinetic_energy": "Sr 91%"}, {"frequency_cm-1": 153, "symmetry": "B3u (∥ a)", "relative_intensity": 12, "raman_active": false, "kinetic_energy": "Sr 46%, N 38%, C 16%"}, {"frequency_cm-1": 159, "symmetry": "Ag", "relative_intensity": null, "raman_active": true, "kinetic_energy": "N 60%, Sr 29%"}, {"frequency_cm-1": 162, "symmetry": "B3u (∥ a)", "relative_intensity": 4, "raman_active": false, "kinetic_energy": "Sr 51%, N 48%"}, {"frequency_cm-1": 163, "symmetry": "B2g", "relative_intensity": null, "raman_active": true, "kinetic_energy": "Sr 63%, N 29%"}, {"frequency_cm-1": 170, "symmetry": "B2g", "relative_intensity": null, "raman_active": true, "kinetic_energy": "Sr 89%"}, {"frequency_cm-1": 171, "symmetry": "B1u (∥ c)", "relative_intensity": 1, "raman_active": false, "kinetic_energy": "Sr 88%"}, {"frequency_cm-1": 182, "symmetry": "B2g", "relative_intensity": null, "raman_active": true, "kinetic_energy": "Sr 91%"}, {"frequency_cm-1": 187, "symmetry": "B1u (∥ c)", "relative_intensity": 0, "raman_active": false, "kinetic_energy": "N 52%, Sr 41%"}, {"frequency_cm-1": 191, "symmetry": "B3u (∥ a)", "relative_intensity": 5, "raman_active": false, "kinetic_energy": "Sr 80%"}, {"frequency_cm-1": 191, "symmetry": "Ag", "relative_intensity": null, "raman_active": true, "kinetic_energy": "Sr 88%"}, {"frequency_cm-1": 196, "symmetry": "Ag", "relative_intensity": null, "raman_active": true, "kinetic_energy": "Sr 80%, N 19%"}, {"frequency_cm-1": 198, "symmetry": "B2g", "relative_intensity": null, "raman_active": true, "kinetic_energy": "N 71%, Sr 20%"}, {"frequency_cm-1": 201, "symmetry": "B3u (∥ a)", "relative_intensity": 0, "raman_active": false, "kinetic_energy": "Sr 90%"}, {"frequency_cm-1": 201, "symmetry": "B1u (∥ c)", "relative_intensity": 0, "raman_active": false, "kinetic_energy": "Sr 88%"}, {"frequency_cm-1": 241, "symmetry": "Ag", "relative_intensity": null, "raman_active": true, "kinetic_energy": "N 76%"}, {"frequency_cm-1": 241, "symmetry": "B1u (∥ c)", "relative_intensity": 17, "raman_active": false, "kinetic_energy": "N 76%"}, {"frequency_cm-1": 250, "symmetry": "B2g", "relative_intensity": null, "raman_active": true, "kinetic_energy": "N 75%"}, {"frequency_cm-1": 256, "symmetry": "B3u (∥ a)", "relative_intensity": 0, "raman_active": false, "kinetic_energy": "N 75%"}, {"frequency_cm-1": 261, "symmetry": "Au", "relative_intensity": null, "raman_active": false, "kinetic_energy": "N 94%"}, {"frequency_cm-1": 262, "symmetry": "B3g", "relative_intensity": null, "raman_active": true, "kinetic_energy": "N 94%"}, {"frequency_cm-1": 263, "symmetry": "B1g", "relative_intensity": null, "raman_active": true, "kinetic_energy": "N 94%"}, {"frequency_cm-1": 263, "symmetry": "B2u (∥ b)", "relative_intensity": 34, "raman_active": false, "kinetic_energy": "N 95%"}, {"frequency_cm-1": 285, "symmetry": "B1u (∥ c)", "relative_intensity": 23, "raman_active": false, "kinetic_energy": "N 90%"}, {"frequency_cm-1": 291, "symmetry": "B3u (∥ a)", "relative_intensity": 28, "raman_active": false, "kinetic_energy": "N 89%"}, {"frequency_cm-1": 293, "symmetry": "Ag", "relative_intensity": null, "raman_active": true, "kinetic_energy": "N 88%"}, {"frequency_cm-1": 324, "symmetry": "B2u (∥ b)", "relative_intensity": 43, "raman_active": false, "kinetic_energy": "N 89%"}, {"frequency_cm-1": 325, "symmetry": "Au", "relative_intensity": null, "raman_active": false, "kinetic_energy": "N 90%"}, {"frequency_cm-1": 329, "symmetry": "B3g", "relative_intensity": null, "raman_active": true, "kinetic_energy": "N 90%"}, {"frequency_cm-1": 329, "symmetry": "B1g", "relative_intensity": null, "raman_active": true, "kinetic_energy": "N 90%"}, {"frequency_cm-1": 332, "symmetry": "B3u (∥ a)", "relative_intensity": 24, "raman_active": false, "kinetic_energy": "N 88%"}, {"frequency_cm-1": 336, "symmetry": "B2g", "relative_intensity": null, "raman_active": true, "kinetic_energy": "N 94%"}, {"frequency_cm-1": 359, "symmetry": "B1u (∥ c)", "relative_intensity": 9, "raman_active": false, "kinetic_energy": "N 94%"}, {"frequency_cm-1": 360, "symmetry": "Ag", "relative_intensity": null, "raman_active": true, "kinetic_energy": "N 91%"}, {"frequency_cm-1": 401, "symmetry": "B2g", "relative_intensity": null, "raman_active": true, "kinetic_energy": "N 90%"}, {"frequency_cm-1": 403, "symmetry": "B1u (∥ c)", "relative_intensity": 9, "raman_active": false, "kinetic_energy": "N 94%"}, {"frequency_cm-1": 413, "symmetry": "Ag", "relative_intensity": null, "raman_active": true, "kinetic_energy": "N 95%"}, {"frequency_cm-1": 418, "symmetry": "B2g", "relative_intensity": null, "raman_active": true, "kinetic_energy": "N 91%"}, {"frequency_cm-1": 422, "symmetry": "Ag", "relative_intensity": null, "raman_active": true, "kinetic_energy": "N 96%"}, {"frequency_cm-1": 423, "symmetry": "B3u (∥ a)", "relative_intensity": 0, "raman_active": false, "kinetic_energy": "N 95%"}, {"frequency_cm-1": 441, "symmetry": "B3u (∥ a)", "relative_intensity": 5, "raman_active": false, "kinetic_energy": "N 95%"}, {"frequency_cm-1": 453, "symmetry": "B2g", "relative_intensity": null, "raman_active": true, "kinetic_energy": "N 93%"}, {"frequency_cm-1": 455, "symmetry": "B1u (∥ c)", "relative_intensity": 0, "raman_active": false, "kinetic_energy": "N 93%"}, {"frequency_cm-1": 646, "symmetry": "B2u (∥ b)", "relative_intensity": 0, "raman_active": false, "kinetic_energy": "C 71%, N 29%", "motion": "bends CN₂ groups"}, {"frequency_cm-1": 646, "symmetry": "Au", "relative_intensity": null, "raman_active": false, "kinetic_energy": "C 71%, N 29%", "motion": "bends CN₂ groups"}, {"frequency_cm-1": 646, "symmetry": "B3g", "relative_intensity": null, "raman_active": true, "kinetic_energy": "C 71%, N 29%", "motion": "bends CN₂ groups"}, {"frequency_cm-1": 646, "symmetry": "B1g", "relative_intensity": null, "raman_active": true, "kinetic_energy": "C 71%, N 29%", "motion": "bends CN₂ groups"}, {"frequency_cm-1": 676, "symmetry": "B1u (∥ c)", "relative_intensity": 0, "raman_active": false, "kinetic_energy": "C 75%, N 25%", "motion": "bends CN₂ groups"}, {"frequency_cm-1": 676, "symmetry": "B3u (∥ a)", "relative_intensity": 0, "raman_active": false, "kinetic_energy": "C 74%, N 25%", "motion": "bends CN₂ groups"}, {"frequency_cm-1": 677, "symmetry": "Ag", "relative_intensity": null, "raman_active": true, "kinetic_energy": "C 74%, N 26%", "motion": "bends CN₂ groups"}, {"frequency_cm-1": 678, "symmetry": "B2g", "relative_intensity": null, "raman_active": true, "kinetic_energy": "C 73%, N 26%", "motion": "bends CN₂ groups"}, {"frequency_cm-1": 1266, "symmetry": "B2g", "relative_intensity": null, "raman_active": true, "kinetic_energy": "N 100%", "motion": "stretches C–N symmetrically"}, {"frequency_cm-1": 1266, "symmetry": "Ag", "relative_intensity": null, "raman_active": true, "kinetic_energy": "N 100%", "motion": "stretches C–N symmetrically"}, {"frequency_cm-1": 1266, "symmetry": "B3u (∥ a)", "relative_intensity": 0, "raman_active": false, "kinetic_energy": "N 100%", "motion": "stretches C–N symmetrically"}, {"frequency_cm-1": 1266, "symmetry": "B1u (∥ c)", "relative_intensity": 0, "raman_active": false, "kinetic_energy": "N 100%", "motion": "stretches C–N symmetrically"}, {"frequency_cm-1": 2022, "symmetry": "Ag", "relative_intensity": null, "raman_active": true, "kinetic_energy": "C 70%, N 30%", "motion": "stretches C–N antisymmetrically"}, {"frequency_cm-1": 2026, "symmetry": "B1u (∥ c)", "relative_intensity": 28, "raman_active": false, "kinetic_energy": "C 70%, N 30%", "motion": "stretches C–N antisymmetrically"}, {"frequency_cm-1": 2026, "symmetry": "B3u (∥ a)", "relative_intensity": 100, "raman_active": false, "kinetic_energy": "C 70%, N 30%", "motion": "stretches C–N antisymmetrically"}, {"frequency_cm-1": 2031, "symmetry": "B2g", "relative_intensity": null, "raman_active": true, "kinetic_energy": "C 70%, N 30%", "motion": "stretches C–N antisymmetrically"}]}, "ground_state": {"method": "r²SCAN", "program": "dft", "energy_above_hull_meV_per_atom": 0, "magnetic_order": "none"}, "notes_on_the_results": {"notes": ["The Born charges, as means over directions and each element's atoms, are 2.24 for Sr, 1.07 for C and −2.50 for N. A line's dipole needn't follow from the mean Born charges, since their principal values run from 1.80 to 2.59 for Sr, from −0.47 to 4.12 for C and from −3.59 to −0.86 for N."]}, "run_times": {"this_property": ["r²SCAN DFPT Γ-point phonons, permittivity and Born charges with their ground state (36 atoms, 24 k-points, further k-points of its own for the field's response): 3.0 min on 16 vCPUs (AMD EPYC).", "r²SCAN DFPT Γ-point phonons with their ground state (36 atoms, 108 k-points): 5.3 min on 16 vCPUs (AMD EPYC).", "Together these used 2.2 vCPU-hours."]}}